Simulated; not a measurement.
{"compound": "Zn2(C10H24N3O)2(Me)2", "formula": "C22H54N6O2Zn2", "g_per_mol": 565.5, "ligands_with_charges_guessed_from_their_bond_lengths": {"C10H24N3O": "CN(C)CC([O-])(CN(C)C)CN(C)C, bound by 1 N and 1 O to 2 metal atoms", "Me": "[CH3-], bound by 1 C"}, "crystal": "The start is a measured structure (at 150 K, Andrew L. Johnson et al., 2008, doi:10.1021/ic801591d; COD 4306773). As it's used here, it's in P2_1/c and is made of molecules, with 2 C22H54N6O2Zn2 in a primitive cell.", "method": "Plane-wave PAW DFT in VASP 6.6.1, at 520 eV, without spin–orbit coupling. rev-vdW-DF2 relaxed the crystal, with its cell and in its starting symmetry unless a mode at Γ proved clearly unstable, and the free molecule. r²SCAN-D4, r²SCAN+rVV10 and, in all but the dearest crystals, PBE0-D4 are single points on those structures. The compound is taken to stay this crystal and to evaporate whole: melting, other crystal forms, the loss of a ligand and decomposition weren't calculated, so a value doesn't show that it can be sublimed. Each molecule is in a cube that keeps it over 9 Å from its images, with a dipole correction. The crystal's k-mesh is 2×2×2 for its energies, in a primitive cell of 9.8×11.6×13.7 Å, and repeats over at least 10.5 Å for its relaxation. PBE0's exact exchange is cut off at 7 Å in both phases. No other size of molecule was tried in the vapour. Every method shares rev-vdW-DF2's harmonic vibrations. The crystal has no thermal expansion or disorder, which overstates the entropy of sublimation and the pressure. The gas is ideal, with one conformer and any mirror image. Above its melting point the real pressure is the liquid's, which is lower. The vibrations come from finite differences, of 0.007 Å in the gas and 0.015 Å in the crystal, in a cell of 344 atoms at one k-point, with Phonopy and no dipole–dipole correction. Imaginary modes count as real, and none as under 8 cm⁻¹. By our own approximation, each group that can turn has a weak further spring, so that its entropy tends to a free rotor's and doesn't grow without limit.", "known_errors": ["In a check against measurements, rev-vdW-DF2 met our marks for enthalpies and temperatures, but missed our mark for changes between like compounds. They're mostly halides, carbonyls, cyclopentadienyls and β-diketonates, with no amide or alkoxide. Some vibrations, single points and gases' shapes were redone after its first scores.", "On 69 measured crystals the enthalpy's mean error was 13% in rev-vdW-DF2, 13% in r²SCAN-D4, 19% in r²SCAN+rVV10 and 11% in PBE0-D4, with biases of +8%, +3%, +17% and +3%. Part of that is the measurements', as two of one compound differ by 13% on average, in the 39 that have several. In rev-vdW-DF2 the change between 92 like pairs was off by 14 kJ/mol (81% of its mean size), with the right sign in 40 of the 53 changes of 10 kJ/mol or more.", "On 29, the kelvins at which a measured pressure is reached were off by 8%, 12%, 8% and 12%, in that order of methods, and the pressures by a mean 1.0, 1.6, 1.0 and 1.7 powers of ten. For the 16 metal-organics, hypothetical packings included, log10 of the calculated pressure over the measured one averaged +1.2, +1.9, +0.1 and +2.4, and 9 M(acac)3's entropies of sublimation were 12 to 20% too high, which r²SCAN+rVV10's high enthalpies offset.", "Hypothetical packings were off by 24% in 25 enthalpies and 15% in 6 temperatures, in rev-vdW-DF2. The worst temperature, ZrBr4's, was off by -44%.", "A second DFT program, our DFT code, repeated 44 early crystals' static energies on the same structures. It differed by a mean 1.5% in r²SCAN+rVV10, but was always lower in rev-vdW-DF2: by 4 to 7% for compounds with carbon, and by up to 18% for halides.", "In small crystals, 680 eV (six tested) or finer grids (five) moved the static energies by 0.6% at most. Another 3 Å on the least vacuum and the mesh's least repeat (eleven) moved them by up to 0.3%, or 2% in SbI3. A larger cell for the vibrations moved six crystals' entropies by up to 1.6%, and their lowest optical modes by up to 7%, but in 39 whose first cell had forces of over 0.04 eV/Å it moved the entropy by up to 6%, and in 17 of those a low mode by 10 to 58%. ", "For a random 30 early molecules of over 35 atoms, a longer search of the gas's shapes, from another seed, gained at most 0.6 kJ/mol (0.3% of the static energy). "], "spin": {"net_unpaired_electrons": "0", "about": "No other spin of the crystal's own molecule was calculated. The monomer's spin was chosen separately."}, "sublimation": [{"change": "Zn2(C10H24N3O)2(Me)2, crystal → Zn2(C10H24N3O)2(Me)2, gas", "static_energy_kJ_per_mol": {"rev-vdW-DF2": 165.9, "r²SCAN-D4": 150.0, "r²SCAN+rVV10": 178.6, "PBE0-D4": 132.6, "range": "46.0 kJ/mol, 29% of their mean size"}, "enthalpy_at_298_K_kJ_per_mol": {"rev-vdW-DF2": 163.1, "r²SCAN-D4": 147.2, "r²SCAN+rVV10": 175.8, "PBE0-D4": 129.9, "range": "45.9 kJ/mol, 30% of their mean size"}, "entropy_at_298_K_and_1_bar_J_per_mol_K": 282, "zero_point_change_kJ_per_mol": -3.7}, {"change": "1/2 Zn2(C10H24N3O)2(Me)2, crystal → ZnC11H27N3O (the monomer), gas", "static_energy_kJ_per_mol": {"rev-vdW-DF2": 125.3, "r²SCAN-D4": 124.6, "r²SCAN+rVV10": 140.6, "PBE0-D4": 114.2, "range": "26.4 kJ/mol, 21% of their mean size"}, "enthalpy_at_298_K_kJ_per_mol": {"rev-vdW-DF2": 120.9, "r²SCAN-D4": 120.2, "r²SCAN+rVV10": 136.1, "PBE0-D4": 109.7, "range": "26.4 kJ/mol, 22% of their mean size"}, "entropy_at_298_K_and_1_bar_J_per_mol_K": 234, "zero_point_change_kJ_per_mol": -3.3}], "vapour_pressure_over_the_crystal": {"°C": [25, 100, 150, 200], "log10_Pa": {"r²SCAN-D4": [0.4, 2.4, 4.0], "r²SCAN+rVV10": [-6.6, -1.8, 0.4, 2.1], "PBE0-D4": [-1.9, 2.0, 4.0, 5.5]}, "K_at_which_it_is_133_Pa_(1_Torr)": {"rev-vdW-DF2": 419, "r²SCAN-D4": 415, "r²SCAN+rVV10": 473, "PBE0-D4": 375, "range": "98 K, 23% of their mean size"}, "share_of_the_molecules_there": {"Zn2(C10H24N3O)2(Me)2": {"rev-vdW-DF2": 0.0017, "r²SCAN-D4": 0.11, "r²SCAN+rVV10": 0.013, "PBE0-D4": 0.33}, "ZnC11H27N3O (the monomer)": {"rev-vdW-DF2": 1.0, "r²SCAN-D4": 0.89, "r²SCAN+rVV10": 0.99, "PBE0-D4": 0.67}}}, "parts_of_the_first_static_energy_kJ_per_mol": {"parting_the_rigid_molecules_in_rev-vdW-DF2": 173.2, "their_relaxing_in_the_gas_in_rev-vdW-DF2": -7.3, "the_D4_term_of_r²SCAN-D4": 102.0, "the_D4_term_of_PBE0-D4": 157.1}, "in_rev-vdW-DF2": {"mean_bonds_Å": {"measured": {"Zn–O": 2.02, "Zn–C": 1.975, "Zn–N": 2.18}, "relaxed_crystal": {"Zn–O": 2.042, "Zn–C": 1.972, "Zn–N": 2.208}, "gas": {"Zn–O": 2.042, "Zn–C": 1.966, "Zn–N": 2.227}}, "crystal": {"density_g_per_cm3": 1.32, "short_contacts_between_molecules_Å": {"C···H": 2.76, "H···H": 2.28, "C···C": 3.65, "Zn···C": 4.14}, "lowest_optical_modes_at_Γ_cm-1": "33 35 37 38 39 40 44 46 50 52 53 57", "space_group": "P2_1/c", "hall_symbol": "-P 2ybc", "cell_Å_and_degrees": [9.776, 13.663, 11.834, 90.0, 115.847, 90.0], "fractional_sites": "Zn 0.9620 0.5325 0.8692; O 0.0706 0.5893 0.0471; N 0.1668 0.8059 0.0390; N 0.4729 0.6616 0.2499; N 0.1967 0.4989 0.9004; C 0.0108 0.8044 0.0244; C 0.1887 0.8900 0.9731; C 0.5099 0.7639 0.2849; C 0.5720 0.5978 0.3512; C 0.2090 0.7165 0.9938; C 0.3114 0.6392 0.2108; C 0.2183 0.6221 0.0686; C 0.2294 0.5440 0.8014; C 0.2194 0.3920 0.8980; C 0.2953 0.5392 0.0272; C 0.8192 0.6020 0.7174; H 0.9849 0.8751 0.0555; H 0.9959 0.7456 0.0810; H 0.9271 0.7922 0.9246; H 0.1166 0.8865 0.8695; H 0.3082 0.8950 0.9886; H 0.1594 0.9577 0.0083; H 0.4970 0.7832 0.3716; H 0.4337 0.8119 0.2087; H 0.6285 0.7784 0.3028; H 0.6916 0.6129 0.3727; H 0.5480 0.5205 0.3231; H 0.5592 0.6084 0.4397; H 0.3225 0.7292 0.9973; H 0.1281 0.7040 0.8934; H 0.2550 0.6981 0.2394; H 0.3017 0.5717 0.2578; H 0.2086 0.6231 0.7952; H 0.1544 0.5111 0.7104; H 0.3490 0.5308 0.8195; H 0.1401 0.3629 0.8057; H 0.1953 0.3566 0.9705; H 0.3369 0.3744 0.9129; H 0.4060 0.5631 0.0323; H 0.3174 0.4791 0.0952; H 0.7011 0.5974 0.7058; H 0.8484 0.6803 0.7217; H 0.8196 0.5721 0.6312"}, "gas": {"Zn2(C10H24N3O)2(Me)2": {"search": "The learned potential OrbMol-v2 relaxed 40 shaken starts, with any groups turned, and no other isomer tried. DFT relaxed the shape that it has in the crystal's start, and the potential's lowest. They ended within 0.3 kJ/mol.", "ligand_atoms_at_bonding_distance": "Zn has 1 C and 1 N and 2 O (×2)", "dipole_D": 0.0, "symmetry_within_0.3_Å": {"symmetry_number": 1}, "lowest_modes_cm-1": "12 34 36 39 46 56 58 68 69 74 74 80", "structure_Å": "Zn 0.827 -0.663 -1.063; Zn -0.827 0.663 1.063; O 0.620 -0.760 0.977; O -0.620 0.760 -0.977; N 2.682 -2.741 2.284; N -0.434 -3.477 3.329; N -2.682 2.741 -2.284; N 0.434 3.477 -3.329; N -0.513 -2.441 -0.980; N 0.513 2.441 0.980; C 3.333 -1.440 2.192; C 3.669 -3.811 2.255; C 0.362 -3.863 4.488; C -1.855 -3.662 3.585; C -3.333 1.440 -2.192; C -3.669 3.811 -2.255; C -0.362 3.863 -4.488; C 1.855 3.662 -3.585; C 1.673 -2.955 1.248; C -0.114 -2.128 2.838; C -1.673 2.955 -1.248; C 0.114 2.128 -2.838; C 0.386 -2.108 1.376; C -0.386 2.108 -1.376; C 0.121 -3.594 -1.644; C -1.788 -2.142 -1.657; C -0.121 3.594 1.644; C 1.788 2.142 1.657; C -0.738 -2.678 0.471; C 0.738 2.678 -0.471; C 2.418 -0.798 -2.209; C -2.418 0.798 2.209; H 4.068 -1.344 3.006; H 2.585 -0.644 2.280; H 3.866 -1.303 1.220; H 4.229 -3.853 1.290; H 3.174 -4.783 2.406; H 4.400 -3.662 3.064; H 0.112 -3.264 5.396; H 1.427 -3.721 4.259; H 0.181 -4.924 4.724; H -2.049 -4.712 3.855; H -2.444 -3.429 2.686; H -2.230 -3.019 4.416; H -4.068 1.344 -3.006; H -2.585 0.644 -2.280; H -3.866 1.303 -1.220; H -4.229 3.853 -1.290; H -3.174 4.783 -2.406; H -4.400 3.662 -3.064; H -0.112 3.264 -5.396; H -1.427 3.721 -4.259; H -0.181 4.924 -4.724; H 2.049 4.712 -3.855; H 2.444 3.429 -2.686; H 2.230 3.019 -4.416; H 1.376 -4.016 1.308; H 2.116 -2.777 0.239; H 0.674 -1.672 3.460; H -0.999 -1.469 2.902; H -1.376 4.016 -1.308; H -2.116 2.777 -0.239; H -0.674 1.672 -3.460; H 0.999 1.469 -2.902; H 1.078 -3.835 -1.169; H 0.313 -3.344 -2.697; H -0.537 -4.485 -1.599; H -1.595 -1.929 -2.719; H -2.244 -1.254 -1.202; H -2.489 -2.998 -1.588; H -1.078 3.835 1.169; H -0.313 3.344 2.697; H 0.537 4.485 1.599; H 1.595 1.929 2.719; H 2.244 1.254 1.202; H 2.489 2.998 1.588; H -0.913 -3.752 0.669; H -1.654 -2.129 0.745; H 0.913 3.752 -0.669; H 1.654 2.129 -0.745; H 3.101 0.054 -2.056; H 2.991 -1.716 -1.997; H 2.149 -0.812 -3.278; H -3.101 -0.054 2.056; H -2.991 1.716 1.997; H -2.149 0.812 3.278"}, "ZnC11H27N3O (the monomer)": {"search": "The learned potential OrbMol-v2 relaxed 48 shaken starts, with its groups turned and its ligands swung about the metal. DFT relaxed the shape that it has in the crystal's start, and the potential's lowest. The second ended lower, by 3.3 kJ/mol. The potential then pulled loose donor atoms onto the metal, and searched again if that helped. DFT relaxed the result, which lowered it by 21.8 kJ/mol.", "net_unpaired_electrons": 0, "ligand_atoms_at_bonding_distance": "Zn has 1 C and 2 N and 1 O", "dipole_D": 3.72, "symmetry_within_0.3_Å": {"symmetry_number": 1, "is_chiral": true}, "lowest_modes_cm-1": "42 50 52 65 79 86 91 102 122 132 159 171", "structure_Å": "Zn 1.065 0.934 -0.707; O 0.351 0.428 0.998; N 0.671 -1.261 -1.052; N -0.753 -1.812 2.682; N -1.145 1.530 -1.026; C 1.809 -1.891 -0.357; C 0.580 -1.776 -2.421; C 0.293 -1.233 3.522; C -1.608 -2.696 3.461; C 2.351 1.849 -1.849; C -0.575 -1.456 -0.275; C -1.522 -0.795 1.974; C -0.836 -0.249 0.704; C -1.724 1.288 -2.350; C -1.118 2.973 -0.744; C -1.819 0.765 0.053; H 1.854 -1.507 0.670; H 2.744 -1.644 -0.882; H 1.690 -2.994 -0.328; H 1.518 -1.555 -2.953; H -0.244 -1.286 -2.957; H 0.415 -2.872 -2.442; H -0.138 -0.664 4.380; H 0.901 -0.546 2.922; H 0.925 -2.039 3.929; H -2.342 -3.190 2.807; H -2.164 -2.158 4.267; H -0.993 -3.473 3.941; H 2.007 1.848 -2.897; H 2.496 2.898 -1.547; H 3.338 1.361 -1.826; H -0.503 -2.385 0.321; H -1.415 -1.568 -0.979; H -1.763 0.069 2.638; H -2.484 -1.250 1.671; H -2.747 1.711 -2.436; H -1.779 0.210 -2.548; H -1.089 1.752 -3.121; H -0.536 3.488 -1.522; H -0.636 3.143 0.228; H -2.142 3.401 -0.720; H -2.724 0.269 -0.343; H -2.142 1.466 0.842"}}}, "run_times": ["r²SCAN single point on a molecule, to choose its spin, in VASP (86 atoms): 78 s on 32 vCPUs (AMD EPYC).", "rev-vdW-DF2 relaxation of a crystal and its cell in VASP (172 atoms): 1,253 s on 16 vCPUs (AMD EPYC).", "rev-vdW-DF2 force constants of a crystal by finite differences in VASP, 19 runs (344 atoms): 2,056 to 5,412 s each on 32 vCPUs (AMD EPYC, Intel Xeon).", "phonons and free energies from the force constants, in Phonopy (172 atoms): 7 s on 4 vCPUs (Intel Xeon).", "single points on a crystal, up to r²SCAN+rVV10, in VASP (172 atoms): 998 s on 16 vCPUs (AMD EPYC).", "single points on a crystal, up to PBE0, in VASP (172 atoms): 9,192 s on 32 vCPUs (AMD EPYC).", "rev-vdW-DF2 single point on a molecule in its crystal's shape, in VASP (86 atoms): 140 s on 32 vCPUs (AMD EPYC).", "a search of a molecule's shapes, with the learned potential OrbMol-v2, 4 runs (43 to 86 atoms): 192 to 466 s each on 8 vCPUs (AMD EPYC, Intel Xeon).", "rev-vdW-DF2 relaxation of a molecule in VASP, 2 runs (86 atoms): 548 to 816 s each on 32 vCPUs (AMD EPYC).", "rev-vdW-DF2 force constants of a molecule by finite differences in VASP, 12 runs (86 atoms): 1,148 to 3,414 s each on 32 vCPUs (AMD EPYC, Intel Xeon).", "single points on a molecule, up to r²SCAN+rVV10, in VASP (86 atoms): 845 s on 32 vCPUs (AMD EPYC).", "single points on a molecule, up to PBE0, in VASP (86 atoms): 1,114 s on 32 vCPUs (AMD EPYC).", "r²SCAN single point on a molecule, to choose its spin, in VASP (43 atoms): 55 s on 16 vCPUs (AMD EPYC).", "rev-vdW-DF2 relaxation of a molecule in VASP, 3 runs (43 atoms): 808 to 1,633 s each on 16 vCPUs (AMD EPYC, Intel Xeon).", "rev-vdW-DF2 force constants of a molecule by finite differences in VASP, 6 runs (43 atoms): 1,468 to 2,795 s each on 16 vCPUs (AMD EPYC, Intel Xeon).", "single points on a molecule, up to r²SCAN+rVV10, in VASP (43 atoms): 499 s on 16 vCPUs (Intel Xeon).", "single points on a molecule, up to PBE0, in VASP (43 atoms): 299 s on 16 vCPUs (Intel Xeon)."]}